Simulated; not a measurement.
{"formula": "Zn2Te3O8", "space_group": "C2/c", "property": "effective masses", "method": {"name": "r²SCAN without spin–orbit coupling or phonons, as the bare bands' conductivity masses, averaged over each edge's carriers at 300 K", "program": "The DFT code and BoltzTraP2 26.3.1", "known_error": "We have no test on bands as narrow as its holes', whose masses depend strongly on the functional, and whose real carriers often hop as small polarons, while in our tests the electrons' masses of 12 semiconductors were 8% off HSE06's."}, "notes": ["A carrier's mass is the harmonic mean over directions.", "The distance to the next band is the least at one k-point, among the states within 0.1 eV of the edge.", "Spin–orbit coupling on its heavy atoms can change the masses markedly.", "Coordinates of k are in the reciprocal axes of the conventional cell.", "The remaining notes are on the crystal's structure and ground state.", "The gap in r²SCAN is typically 20 to 30% too narrow, by our tests."], "caution": "Some of these results are doubtful; see the notes after them.", "values": {"electron_mass_mₑ": 1.6, "electron_masses_by_direction_mₑ": {"at 12° from [10−1]": 0.77, "at 16° from [101]": 3.5, "along b": 3.9}, "electron_density_of_states_mass_mₑ": 5.8, "effective_density_of_conduction_states_at_300_K_per_cm3": 3.5e+20, "conduction_bottom_at": "near k = (0.7, 0.39, −0.35)", "distance_to_the_next_conduction_band_eV": 0.0, "hole_mass_mₑ": 5.4, "hole_masses_by_direction_mₑ": {"at 10° from [10−1]": 3.7, "along b": 5.5, "at 14° from [101]": 10}, "hole_density_of_states_mass_mₑ": 13, "effective_density_of_valence_states_at_300_K_per_cm3": 1.1e+21, "valence_top_at": "near k = (0.7, 0.39, −0.35)", "distance_to_the_next_valence_band_eV": 0.0}, "structure": {"cell": {"a": 12.696, "b": 5.192, "c": 11.833, "beta": 99.71}, "sites": [["Zn", "8f", 0.2275, 0.2197, 0.3427], ["Te", "4e", 0, 0.8664, 0.25], ["Te", "8f", 0.1368, 0.2035, 0.0534], ["O", "8f", 0.0815, 0.0908, 0.3545], ["O", "8f", 0.1133, 0.1037, 0.6411], ["O", "8f", 0.1971, 0.388, 0.1863], ["O", "8f", 0.2355, 0.5179, 0.4624]], "relaxed_in": "r²SCAN", "starting_structure": "a measured one from the Crystallography Open Database"}, "ground_state": {"method": "r²SCAN", "program": "dft", "energy_above_hull_meV_per_atom": 0, "magnetic_order": "none"}, "notes_on_the_results": {"notes": ["HSE06 puts the conduction bottom at zone-boundary point k = (0.5, 0.5, −0.5), so the electrons' masses may differ from these.", "HSE06 puts the valence top at zone-boundary point k = (0.5, 0.5, −0.5), so the holes' masses may differ from these."]}, "run_times": {"this_property": ["r²SCAN single point with band energies, 6 runs (26 atoms, 24 k-points): from 13 s (bands at 43 k-points) to 52 s (bands at 320 k-points) on 16 vCPUs (AMD EPYC), summing to 3.1 min.", "r²SCAN single point with band energies (26 atoms, 24 k-points, bands at 2 k-points): 12 s on 4 vCPUs (AMD EPYC).", "BoltzTraP2, band interpolation and Boltzmann transport (26 atoms, 11 bands, 642 irreducible k-points): 26 s on 4 vCPUs (AMD EPYC).", "Together these used 52 vCPU-minutes."]}}